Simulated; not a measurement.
{"formula": "Y3ONS2", "space_group": "C2/m", "property": "refractive index and optical absorption", "method": {"name": "r²SCAN by independent particles, moved to HSE06's gap, without excitons, local fields, phonons or spin–orbit coupling", "program": "dft", "known_error": "In our tests on 54 crystals with direct gaps over 1.2 eV, it missed the refractive index measured below the gap by 3% on average, while Abbe numbers were about a quarter too high, and absorption near the edge was often only half the measured."}, "notes": ["The onsets share the error of HSE06's gap. In our tests on 150 semiconductors to which it gave 1 to 4 eV, HSE06 missed the measured gap by 0.3 eV on average, and was up to about 1 eV too narrow in ionic ones.", "Coordinates of k are in the reciprocal axes of the conventional cell.", "The remaining notes are on the crystal's structure and ground state.", "The gap in r²SCAN is typically 20 to 30% too narrow, by our tests."], "values": {"refractive_index_at_long_wavelengths": 2.3, "electronic_permittivity": 5.28, "refractive_index_at_589_nm": 2.39, "refractive_index_at_589_nm_by_polarisation": {"at 36° from c": 2.38, "at 46° from a": 2.39, "along b": 2.41}, "birefringence_at_long_wavelengths": 0.029, "birefringence_at_589_nm": 0.034, "abbe_number": 18, "onset_of_direct_absorption_at_1_per_μm_eV": 3.76, "onset_above_band_gap_eV": 0.53, "onset_of_direct_absorption_at_10_per_μm_eV": 4.08, "direct_absorption_at_589_nm_per_μm": 0, "efficiency_of_an_ideal_solar_cell_0.5_μm_thick_by_direct_absorption_percent": 0.6}, "structure": {"cell": {"a": 15.134, "b": 3.825, "c": 9.522, "beta": 99.54}, "sites": [["Y", "4i", 0.0524, 0, 0.2625], ["Y", "4i", 0.1967, 0, 0.672], ["Y", "4i", 0.3895, 0, 0.0555], ["O", "4i", 0.4599, 0, 0.8613], ["N", "4i", 0.0951, 0, 0.8055], ["S", "4i", 0.2152, 0, 0.1519], ["S", "4i", 0.3648, 0, 0.5302]], "relaxed_in": "r²SCAN", "starting_structure": "a calculated one, made by putting other elements into a structure from the Materials Project or the Crystallography Open Database and relaxing it with the learned potential PET-OMat"}, "ground_state": {"method": "r²SCAN", "program": "dft", "energy_above_hull_meV_per_atom": 7, "magnetic_order": "none"}, "notes_on_the_results": {"notes": ["Every transition is moved up by 0.67 eV, which makes the least direct gap 3.35 eV, as in HSE06. The band gap in HSE06 is 3.23 eV, and without phonons nothing is absorbed between the two.", "The transition across r²SCAN's least direct gap, at a point near k = (0.12, 0, −0.19), is weak: its Kane energy 2|p|²/m is 0.03 eV, as a mean over polarisations. The first transition at that point whose mean Kane energy is 1 eV or more lies 1.31 eV higher.", "Direct absorption that is under 1 per μm, but can still matter in a thick piece, begins at the least direct gap of 3.35 eV.", "Some polarisation reaches 1 per μm at 3.65 eV, and at 3.87 eV all of them do, a spread of 0.22 eV. The first polarisation lies at 39° from c and the last at 13° from a, 74° apart.", "Up to 10 eV, the mean ε₂, smoothed, has a peak of 7.5 at 7.7 eV."]}, "run_times": {"this_property": ["HSE06 single point with band energies (14 atoms, 36 k-points, bands at 5 k-points): 23 s on 16 vCPUs (AMD EPYC).", "r²SCAN single point with independent-particle optics, 2 runs (14 atoms, 60 k-points): 23 s (1 k-point for the optics, 56 empty bands) and 6.6 min (83 empty bands) on 4 vCPUs (AMD EPYC).", "Together these used 34 vCPU-minutes."]}}